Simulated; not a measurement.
{"material": "amorphous Sc₀.₇Sn₀.₃O₁.₄₁N₀.₁₆ on 4H-SiC", "family": "amorphous insulators on GaN and silicon carbide", "design": {"channel": "4H-SiC", "host": "Sc", "guest": "Sn", "share": 0.3, "nitrogen": 0.1}, "what": "one cell of amorphous Sc₀.₇Sn₀.₃O₁.₄₁N₀.₁₆", "formula": "Sc28Sn12N6O57", "method": "Quenched from the melt with the learned potential PET-MAD, which also gave the vibrations, and relaxed with its cell in r²SCAN (our DFT code). The gap with vibrations is from one snapshot, so its difference from the gap at rest is noisy. A gap is at Γ. It passes over one filled level for every 20 anions, and up to as many empty ones that are spread over fewer than ten atoms. The optical permittivity is from r²SCAN in VASP.", "check_against_measurements": {"summary": "Barriers for holes were compared with 18 photoemission values from three groups, mostly of simple oxides on GaN. A change of insulator within one group's values was 0.63 eV off, against 1.03 eV for predicting no change, but among the metal oxides alone it was hardly better than predicting no change. Barriers for electrons failed the same check (1.6 eV off, no better than no change), and oxynitrides, the interface's own dipole and the other properties are unchecked.", "properties": {"barrier for holes": {"bar": "missed, with an error in a change of 0.63 eV, where 0.5 was allowed and predicting no change gives 1.03", "least_change_taken_as_resolved": "0.65 eV"}}, "failed": {"barrier for electrons": "an error in a change of 1.63 eV, against a bar of 0.50 and 1.60 for predicting no change"}}, "known_limit": "Against 12 measured cases on GaN and SiC, ten of this method's conduction edges were within about 0.8 eV, as often high as low. MgO's was about 3 eV too low, and that of an oxide of Al and Ti 1.5 eV too high. So a change in the barrier for electrons between insulators was no better than predicting none.", "caveats": ["By our own rule, a cell is partly crystallised if its cations' strongest Bragg peak is over half a perfect crystal's. Glassy ones have 0.15 to 0.4 of it, and some lie between.", "The hybrid's gaps of these glasses can miss those of real films by about 2 eV either way. Silica's is 9.9 eV against a measured 8.9 (Afanas'ev and Stesmans, 2000), and MgO's barriers on GaN are 2.3 eV for holes and 0.1 for electrons, against a measured 1.2 and 2.8 (Supardan and colleagues, 2019)."], "quench_ps": 14.1, "partly_crystallised": false, "gap_ev": {"r2scan": 2.737, "hse06": 3.635, "dielectric_dependent_pbe0": 4.179, "dielectric_dependent_pbe0_with_vibrations": 3.948}, "cations": {"Sc": {"anions_around": 5.929, "median_bond_angstrom": 2.134}, "Sn": {"anions_around": 5.5, "median_bond_angstrom": 2.079}}, "largest_force_left_ev_angstrom": 0.021, "structure_from_learned_potential": {"lattice_angstrom": [[11.137, 0.0, 0.0], [0.0, 11.137, 0.0], [0.0, 0.0, 11.137]], "sites_fractional": [["O", 0.3874, 0.0875, 0.9051], ["Sc", 0.5901, 0.0352, 0.585], ["Sc", 0.09, 0.5326, 0.7586], ["O", 0.8045, 0.9233, 0.0067], ["Sc", 0.9154, 0.0351, 0.2768], ["O", 0.5676, 0.9412, 0.9411], ["O", 0.7443, 0.3385, 0.9231], ["Sc", 0.9835, 0.9723, 0.0085], ["O", 0.4781, 0.9737, 0.4394], ["O", 0.3909, 0.6096, 0.5041], ["Sc", 0.0868, 0.1433, 0.8084], ["O", 0.7244, 0.0171, 0.2799], ["O", 0.1863, 0.981, 0.7331], ["O", 0.8178, 0.2411, 0.6564], ["Sn", 0.1156, 0.4396, 0.2973], ["Sc", 0.8604, 0.3726, 0.7875], ["O", 0.2758, 0.1088, 0.5418], ["N", 0.0173, 0.3728, 0.1617], ["Sc", 0.8092, 0.8206, 0.5443], ["O", 0.7627, 0.9985, 0.5427], ["O", 0.4532, 0.9364, 0.6718], ["Sc", 0.8319, 0.2563, 0.0604], ["O", 0.5861, 0.4506, 0.5114], ["Sn", 0.1459, 0.9764, 0.522], ["O", 0.09, 0.5981, 0.3848], ["O", 0.1326, 0.1218, 0.9879], ["O", 0.5058, 0.1651, 0.7115], ["O", 0.8793, 0.1751, 0.3943], ["O", 0.29, 0.4915, 0.2985], ["O", 0.9224, 0.1114, 0.1185], ["Sc", 0.9482, 0.5884, 0.5116], ["Sn", 0.1117, 0.3198, 0.0214], ["Sn", 0.3445, 0.0655, 0.7262], ["N", 0.5855, 0.1869, 0.4793], ["O", 0.4345, 0.7581, 0.3082], ["O", 0.2635, 0.9255, 0.0872], ["O", 0.2539, 0.2295, 0.7582], ["Sn", 0.355, 0.5852, 0.688], ["O", 0.7886, 0.6396, 0.5875], ["Sc", 0.5305, 0.3163, 0.6032], ["Sn", 0.5698, 0.1228, 0.8848], ["O", 0.0707, 0.8204, 0.9346], ["O", 0.4923, 0.9714, 0.1983], ["O", 0.5105, 0.2914, 0.9342], ["O", 0.1036, 0.3288, 0.4367], ["Sc", 0.4074, 0.1564, 0.3888], ["Sc", 0.9343, 0.303, 0.5166], ["O", 0.7432, 0.7055, 0.9243], ["Sn", 0.3416, 0.3453, 0.8747], ["Sc", 0.5826, 0.8674, 0.3278], ["Sc", 0.5179, 0.6565, 0.1463], ["O", 0.6558, 0.7897, 0.1688], ["Sc", 0.5569, 0.3212, 0.12], ["Sn", 0.7107, 0.8755, 0.8612], ["N", 0.7283, 0.3142, 0.2125], ["Sc", 0.6144, 0.6133, 0.5732], ["O", 0.7085, 0.5028, 0.75], ["O", 0.6994, 0.0437, 0.7717], ["Sc", 0.4513, 0.4471, 0.3784], ["Sn", 0.7058, 0.1902, 0.3494], ["O", 0.4722, 0.2938, 0.2747], ["N", 0.578, 0.4982, 0.0655], ["O", 0.5886, 0.5513, 0.3003], ["O", 0.1968, 0.749, 0.2206], ["Sc", 0.8149, 0.7464, 0.0951], ["Sc", 0.295, 0.0968, 0.0709], ["O", 0.3826, 0.6886, 0.0434], ["O", 0.9787, 0.2746, 0.8987], ["Sc", 0.2107, 0.2958, 0.5767], ["O", 0.0613, 0.9711, 0.3601], ["Sc", 0.2282, 0.7616, 0.0391], ["Sc", 0.4277, 0.816, 0.5382], ["Sn", 0.6054, 0.4661, 0.8917], ["Sc", 0.8347, 0.6417, 0.7724], ["Sc", 0.6431, 0.9788, 0.1095], ["Sc", 0.0915, 0.8183, 0.7576], ["O", 0.9899, 0.9276, 0.6063], ["O", 0.2235, 0.6808, 0.7718], ["O", 0.9486, 0.865, 0.1743], ["O", 0.8114, 0.8272, 0.7279], ["Sc", 0.3228, 0.9097, 0.2608], ["O", 0.0035, 0.6776, 0.679], ["O", 0.973, 0.4388, 0.6369], ["Sc", 0.0417, 0.7887, 0.3094], ["O", 0.2226, 0.4628, 0.6478], ["N", 0.247, 0.8326, 0.4672], ["O", 0.9515, 0.0285, 0.8302], ["O", 0.4973, 0.6981, 0.6833], ["Sc", 0.2729, 0.6662, 0.3722], ["O", 0.9381, 0.5239, 0.8569], ["O", 0.3776, 0.3169, 0.502], ["O", 0.1832, 0.436, 0.8976], ["O", 0.9111, 0.7505, 0.4217], ["Sn", 0.7557, 0.4863, 0.2731], ["O", 0.2974, 0.0922, 0.2612], ["O", 0.042, 0.1741, 0.6271], ["Sn", 0.8719, 0.0664, 0.6697], ["O", 0.8645, 0.4513, 0.4146], ["O", 0.6562, 0.152, 0.0472], ["O", 0.2948, 0.2886, 0.0429], ["O", 0.6244, 0.7888, 0.4914], ["O", 0.8511, 0.6042, 0.1881], ["N", 0.453, 0.4481, 0.7696]]}, "structure_after_r2scan": {"lattice_angstrom": [[10.819, -0.022, -0.238], [-0.022, 11.086, -0.328], [-0.238, -0.328, 11.119]], "sites_fractional": [["O", 0.3854, 0.1072, 0.8873], ["Sc", 0.5955, 0.0699, 0.5782], ["Sc", 0.1143, 0.535, 0.7636], ["O", 0.7585, 0.8822, 0.9814], ["Sc", 0.8954, 0.027, 0.2626], ["O", 0.5315, 0.9272, 0.916], ["O", 0.7944, 0.3663, 0.9627], ["Sc", 0.9341, 0.9408, 0.9918], ["O", 0.4812, 0.0018, 0.4339], ["O", 0.3886, 0.6609, 0.5315], ["Sc", 0.1102, 0.1343, 0.8433], ["O", 0.6981, 0.0174, 0.2629], ["O", 0.1885, 0.9878, 0.7332], ["O", 0.8064, 0.2406, 0.6703], ["Sn", 0.1694, 0.4145, 0.321], ["Sc", 0.893, 0.3674, 0.8074], ["O", 0.2673, 0.1274, 0.5401], ["N", 0.0635, 0.3693, 0.1716], ["Sc", 0.812, 0.8171, 0.5507], ["O", 0.7618, 0.9979, 0.5417], ["O", 0.4635, 0.9623, 0.6651], ["Sc", 0.8956, 0.2766, 0.085], ["O", 0.527, 0.4686, 0.5626], ["Sn", 0.1154, 0.9877, 0.5178], ["O", 0.1062, 0.5766, 0.3932], ["O", 0.1785, 0.1487, 0.0079], ["O", 0.5058, 0.1949, 0.7016], ["O", 0.8632, 0.167, 0.3827], ["O", 0.3358, 0.5157, 0.2929], ["O", 0.9144, 0.0959, 0.102], ["Sc", 0.9517, 0.5791, 0.5019], ["Sn", 0.167, 0.3353, 0.0322], ["Sn", 0.3402, 0.0872, 0.7073], ["N", 0.5904, 0.2344, 0.4837], ["O", 0.4179, 0.7702, 0.3179], ["O", 0.2451, 0.9179, 0.0728], ["O", 0.2483, 0.2479, 0.7606], ["Sn", 0.3882, 0.6056, 0.7047], ["O", 0.7797, 0.6286, 0.5802], ["Sc", 0.6123, 0.3436, 0.6523], ["Sn", 0.5689, 0.1162, 0.8731], ["O", 0.0517, 0.8114, 0.9187], ["O", 0.4592, 0.9603, 0.1827], ["O", 0.5589, 0.3019, 0.9113], ["O", 0.0764, 0.324, 0.4387], ["Sc", 0.3823, 0.1568, 0.3869], ["Sc", 0.9165, 0.2927, 0.5103], ["O", 0.7149, 0.6618, 0.9079], ["Sn", 0.3717, 0.3608, 0.8667], ["Sc", 0.5738, 0.8828, 0.3206], ["Sc", 0.4793, 0.6339, 0.1801], ["O", 0.6264, 0.7773, 0.1706], ["Sc", 0.5567, 0.3113, 0.1052], ["Sn", 0.6488, 0.8302, 0.8231], ["N", 0.7403, 0.3064, 0.1997], ["Sc", 0.6041, 0.6278, 0.5252], ["O", 0.733, 0.4629, 0.7526], ["O", 0.6923, 0.0353, 0.7669], ["Sc", 0.4705, 0.412, 0.3931], ["Sn", 0.6833, 0.1981, 0.3305], ["O", 0.4916, 0.2632, 0.2658], ["N", 0.61, 0.5078, 0.102], ["O", 0.5977, 0.5472, 0.3479], ["O", 0.1736, 0.7446, 0.2154], ["Sc", 0.7731, 0.722, 0.0853], ["Sc", 0.3354, 0.0737, 0.0757], ["O", 0.3691, 0.672, 0.0525], ["O", 0.0149, 0.2803, 0.9157], ["Sc", 0.1902, 0.3127, 0.5846], ["O", 0.0297, 0.9497, 0.3532], ["Sc", 0.2129, 0.7497, 0.0253], ["Sc", 0.4236, 0.8454, 0.5281], ["Sn", 0.6469, 0.4842, 0.9201], ["Sc", 0.8387, 0.6298, 0.7598], ["Sc", 0.6102, 0.9538, 0.0877], ["Sc", 0.0973, 0.818, 0.7489], ["O", 0.9811, 0.9081, 0.6167], ["O", 0.2419, 0.6951, 0.7849], ["O", 0.9079, 0.8501, 0.1565], ["O", 0.8037, 0.8131, 0.7375], ["Sc", 0.2867, 0.9042, 0.2571], ["O", 0.0118, 0.662, 0.6699], ["O", 0.0154, 0.3995, 0.6558], ["Sc", 0.9991, 0.7535, 0.2782], ["O", 0.2589, 0.4719, 0.6566], ["N", 0.2415, 0.8604, 0.4624], ["O", 0.9521, 0.04, 0.8406], ["O", 0.5437, 0.7223, 0.7029], ["Sc", 0.265, 0.6764, 0.3819], ["O", 0.9585, 0.5349, 0.8568], ["O", 0.3077, 0.3303, 0.4284], ["O", 0.2116, 0.4534, 0.9096], ["O", 0.913, 0.7338, 0.4276], ["Sn", 0.7494, 0.4866, 0.2559], ["O", 0.276, 0.0896, 0.2566], ["O", 0.0261, 0.1414, 0.6013], ["Sn", 0.8705, 0.0641, 0.6797], ["O", 0.8454, 0.4429, 0.4189], ["O", 0.5887, 0.1295, 0.0545], ["O", 0.3588, 0.3177, 0.044], ["O", 0.6227, 0.8017, 0.4772], ["O", 0.864, 0.6147, 0.2019], ["N", 0.4819, 0.4885, 0.8091]]}, "run_times": ["r²SCAN and HSE06 on the channel's crystal in our DFT code (8 atoms): 8 s on 16 vCPUs (Intel Xeon).", "melt, quench and vibrations of the glass with PET-MAD, 6 runs (103 atoms): 1,236 to 3,499 s each on 4 vCPUs (AMD EPYC, Intel Xeon).", "r²SCAN relaxation of the glass in our DFT code, 6 runs (103 atoms): 141 to 902 s each on 16 vCPUs (AMD EPYC, Intel Xeon).", "levels of the glass in our DFT code, once with HSE06 and twice with dielectric-dependent PBE0, 6 runs (103 atoms): 292 to 436 s each on 16 vCPUs (AMD EPYC, Intel Xeon).", "melt and quench of the insulator on the channel with PET-MAD, 10 runs (282 atoms): 627 to 1,756 s each on 16 vCPUs (AMD EPYC, Intel Xeon).", "r²SCAN relaxation of the stack in our DFT code, 10 runs (378 atoms): 226 to 593 s each on 16 vCPUs (AMD EPYC, Intel Xeon)."]}